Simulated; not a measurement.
{"formula": "Cs2NpBr6", "space_group": "Fm-3m", "property": "magnetic ground state among collinear orders", "method": {"name": "r²SCAN+rVV10", "program": "dft", "known_error": "On compounds of Ce, Yb and the actinides in our tests, it told rightly whether a magnet has a net moment or is an antiferromagnet in 29 of 41, and gave moments to 30 of 43 that have no magnetic order."}, "notes": ["The moments are spins alone, and a site's is that within a sphere whose radius is about 0.4 of its atom's shortest bond.", "A partly filled 5f shell has several states in r²SCAN, and a calculation can end in one that is up to 0.1 eV per atom above the lowest, with another gap and another ranking of the magnetic orders.", "The moments on neptunium are the spins alone, without the orbital moment, which opposes the spin and is usually as large or larger. The real moments on neptunium, and their order, may be quite different, or they may vanish.", "r²SCAN puts the filled 5f levels of neptunium too high and the empty ones too low, so the real gap may be much wider than r²SCAN's, as it was by 1.5 to 2 eV in our tests of three dioxides."], "caution": "Some of these results are doubtful; see the notes after them.", "structure": {"cell": {"a": 10.974}, "sites": [["Cs", "8c", 0.25, 0.25, 0.25], ["Np", "4a", 0, 0, 0], ["Br", "24e", 0.2512, 0, 0]], "relaxed_in": "r²SCAN+rVV10", "starting_structure": "a calculated one from the Open Quantum Materials Database"}, "values": {"magnetic_order": "antiferromagnetic", "kind_of_order_is_decided_in_this_method": true, "net_moment_μB_per_formula_unit": 0.0, "site_moments_μB": {"Np": [2.96, -2.96]}, "list_of_orders": [{"order": "the ground state's order (spins opposed in 2/3 of the Np–Np pairs at 7.76 Å)", "energy_meV_per_magnetic_atom": -0.6}, {"order": "spins opposed in half of the Np–Np pairs at 7.76 Å", "energy_meV_per_magnetic_atom": -0.4}, {"order": "parallel spins", "energy_meV_per_magnetic_atom": 0}, {"order": "no moments", "energy_meV_per_magnetic_atom": 2457}]}, "ground_state": {"method": "r²SCAN+rVV10", "program": "dft", "energy_above_hull_meV_per_atom": 0}, "notes_on_the_results": {"notes": ["By their coarse meshes of k-points, the list's energies can be several meV off.", "Spins are opposed in 2/3 of the Np–Np pairs at 7.76 Å and in none at 10.97 Å. The spins form alternating (100) layers, 5.5 Å apart. With its spins parallel, the net moment is 3.00 μB per formula unit, which counts the spin outside the spheres too. The spins lie 7.8 Å or more apart and hardly couple, so they would be paramagnetic at all but the lowest temperatures.", "This is the lowest state found from four collinear starts. The list's distances and energies, per Np, are from rougher runs with fewer k-points, on the structure relaxed from parallel spins. With the full k-points, and relaxed only where that promised a gain, this state lies 0.6 meV per Np below parallel spins. Relaxing this order promised next to no gain, so its structure is the one to which the parallel start relaxed. In the list, the state at +2457 is a metal.", "Its bands and formation energy have no values with spin–orbit coupling, since the further runs for that didn't find the crystal's gap again, even without the coupling.", "The sizes of their spin moments in μB with the coupling, and in brackets without it, are: Np 2.82 (3.10)."]}}